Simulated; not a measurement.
{"formula": "NiSiTe", "space_group": "Pca2_1", "property": "Seebeck coefficient against doping and temperature", "of": {"carriers": "holes"}, "method": {"name": "Boltzmann equation at a constant relaxation time, on HSE06's bands with spin–orbit coupling, as our own script fitted them to its levels and r²SCAN's", "program": "The DFT code and BoltzTraP2 26.3.1", "known_error": "In our tests on five undoped semimetals at 300 K, it had the wrong sign in two, and missed the measured coefficients by 8 to 79 μV/K, while it gave another, Fe₂VAl, a false gap of about 1 eV. In later tests with the DFT code on ScAs and WSi₂, whose bands overlap by over 1 eV, it had the right signs, and missed their small coefficients by up to 7 μV/K. Our only test on a doped crystal whose bands overlap by over 0.1 eV in r²SCAN was Cu₃SbSe₄, which is really a semiconductor, and there it missed measured coefficients by up to 370 μV/K."}, "notes": ["BoltzTraP2 interpolated the bands from 796 k-points that symmetry leaves distinct, and misses further points near the edges by about 6 meV.", "Each mass is that of one parabolic band with as many holes and the same conductivity or Seebeck coefficient. Those are of the holes alone, and count the undoped crystal's own among them.", "The values without an axis are for grains of all orientations side by side.", "While one sign of carrier conducts, the coefficient depends on how the relaxation time changes with energy, and not on its length. The second set of values has scattering in proportion to the density of states, which in doped crystals missed measurements by more, nearly always falling short, and sometimes had the wrong sign. Among undoped semimetals it had the measured sign in CoSi, NbP, NbAs, TaAs and ScAs, but on r²SCAN's bands not in Fe₂VAl.", "Doping only moves the Fermi level in the static crystal's bands, which is crude at 10²¹ per cm³. Phonon drag and polarons are left out, and whether the crystal can be so doped or so heated isn't calculated."], "caution": "Some of these results are doubtful; see the notes after them.", "values": {"net_doping_per_cm3": [1e+18, 1e+19, 1e+20, 1e+21], "seebeck_coefficient_microvolt_per_K": {"300 K": [36, 36, 40, 43], "600 K": [62, 62, 68, 72], "900 K": [70, 71, 77, 86]}, "seebeck_coefficient_with_scattering_by_density_of_states_microvolt_per_K": {"300 K": [-2, -2, 0, 12], "600 K": [-9, -9, -5, 18], "900 K": [-11, -11, -8, 15]}, "seebeck_coefficient_by_axis_microvolt_per_K": {"a": {"300 K": [37, 37, 40, 37], "600 K": [60, 61, 65, 62], "900 K": [68, 68, 73, 76]}, "b": {"300 K": [40, 40, 43, 48], "600 K": [72, 73, 78, 80], "900 K": [85, 86, 91, 94]}, "c": {"300 K": [30, 30, 36, 47], "600 K": [52, 53, 61, 75], "900 K": [59, 59, 68, 87]}}, "conductivity_over_relaxation_time_1e18_per_ohm_m_s": {"300 K": [44, 44, 48, 100], "600 K": [48, 49, 52, 100], "900 K": [54, 55, 58, 98]}, "conductivity_over_relaxation_time_by_axis_1e18_per_ohm_m_s": {"a": {"300 K": [53, 53, 58, 120], "600 K": [57, 57, 62, 110], "900 K": [62, 63, 66, 110]}, "b": {"300 K": [41, 41, 45, 98], "600 K": [44, 45, 49, 99], "900 K": [50, 51, 54, 98]}, "c": {"300 K": [38, 39, 42, 89], "600 K": [43, 44, 47, 89], "900 K": [50, 51, 53, 88]}}, "undoped_seebeck_coefficient_microvolt_per_K": {"300 K": 36, "600 K": 61, "900 K": 70}, "undoped_seebeck_coefficient_with_scattering_by_density_of_states_microvolt_per_K": {"300 K": -2, "600 K": -9, "900 K": -11}, "undoped_seebeck_coefficient_by_axis_microvolt_per_K": {"a": {"300 K": 37, "600 K": 60, "900 K": 68}, "b": {"300 K": 40, "600 K": 72, "900 K": 85}, "c": {"300 K": 30, "600 K": 52, "900 K": 58}}, "undoped_conductivity_over_relaxation_time_1e18_per_ohm_m_s": {"300 K": 44, "600 K": 48, "900 K": 54}, "undoped_conductivity_over_relaxation_time_by_axis_1e18_per_ohm_m_s": {"a": {"300 K": 53, "600 K": 57, "900 K": 62}, "b": {"300 K": 40, "600 K": 44, "900 K": 50}, "c": {"300 K": 38, "600 K": 43, "900 K": 50}}, "undoped_carriers_of_each_sign_per_cm3": {"300 K": 2.5e+20, "600 K": 2.9e+20, "900 K": 3.6e+20}, "fermi_level_below_the_valence_band_top_eV": {"300 K": [0.2, 0.2, 0.22, 0.34], "600 K": [0.18, 0.19, 0.2, 0.33], "900 K": [0.16, 0.17, 0.18, 0.31]}, "conductivity_mass_in_electron_masses": {"300 K": [0.25, 0.25, 0.26, 0.31], "600 K": [0.27, 0.28, 0.28, 0.33], "900 K": [0.31, 0.31, 0.32, 0.36]}, "seebeck_mass_in_electron_masses": {"300 K": [1.1, 1.1, 1.2, 1.8], "600 K": [1.3, 1.3, 1.3, 1.6], "900 K": [1.4, 1.4, 1.4, 1.5]}, "highest_power_factor_over_relaxation_time_1e10_W_per_m_K2_s": {"300 K": 19, "600 K": 52, "900 K": 72}, "doping_at_that_power_factor_per_cm3": {"300 K": 1e+21, "600 K": 1e+21, "900 K": 1e+21}, "seebeck_coefficient_at_that_power_factor_microvolt_per_K": {"300 K": 43, "600 K": 72, "900 K": 86}, "overlap_of_these_bands_eV": 0.46}, "structure": {"cell": {"a": 5.945, "b": 6, "c": 5.943}, "sites": [["Ni", "4a", 0.018, 0.2263, 0], ["Si", "4a", 0.1302, 0.1108, 0.364], ["Te", "4a", 0.1222, 0.6376, 0.1175]], "relaxed_in": "r²SCAN", "starting_structure": "a guess, made by putting other elements into a known structure and scaling its cell"}, "ground_state": {"method": "r²SCAN", "program": "dft", "energy_above_hull_meV_per_atom": 220, "magnetic_order": "none"}, "notes_on_the_results": {"notes": ["The bands are r²SCAN's, corrected by a fit to HSE06's own levels at 50 k-points. Near the edges the fit misses a point that is left out of it by about 12 meV, on average.", "The bands have an overlap of 0.46 eV, against an overlap of 0.38 eV in r²SCAN with spin–orbit coupling. A narrow gap or an overlap can change much with the method, and these results with it. HSE06 was made self-consistent on a thin k-mesh, which can widen a narrow gap by about 0.05 eV.", "Within 0.3 eV of their top, the valence bands have maxima at a point near k = (0.33, 0.33, 0) (4 valleys, in one spin–orbit branch), at a point near k = (0.02, 0, 0.22) (2 valleys, 0.07 eV lower), at a point near k = (0.28, 0.02, 0) (2 valleys, in one spin–orbit branch, 0.10 eV lower), at a point near k = (0.33, 0.33, 0) (4 valleys, in one spin–orbit branch, 0.11 eV lower) and further off at other points. Here k is in the reciprocal axes of the conventional cell. Valleys with a barrier of under 15 meV between them count as one. Where the coupling parts the spins, a valley that is named for a point may lie beside it.", "If the real crystal has a gap, even HSE06 may leave it too narrow or closed, since the structure was relaxed without one, which can move the bonds that set it.", "The undoped crystal's own electrons and holes change the coefficient by 10 μV/K or more up to 10²⁰ per cm³ at 300 K, up to 10²¹ at 600 K and up to 10²¹ at 900 K, and the second set's often at heavier doping and lower temperature too. Those values hang on the overlap, and on giving electrons and holes the same relaxation time.", "The undoped values hang on the overlap, and the coefficient above all on the assumption that electrons and holes have the same relaxation time. At 300, 600 and 900 K the two sets disagree even in its sign, so the bands alone don't settle it.", "The highest power factor is sought among the dopings of 10¹⁷ to 10²¹ per cm³ that give the coefficient the carriers' own sign, and leave the Fermi level within 0.5 eV of the overlap. At 300, 600 and 900 K it is still rising at one of those limits. At 300, 600 and 900 K its coefficient is under 100 μV/K in size, so the carriers' own conduction of heat would leave a poor thermoelectric.", "The remaining notes are on the crystal's structure and ground state.", "Another structure of this formula, one built by analogy with a form of PtSiTe, in space group Pbca, lies 84 meV per atom below the crystal."]}, "run_times": {"this_property": ["r²SCAN+SOC single point with band energies, 13 runs (12 atoms, 250 k-points): from 30 s (bands at 8 k-points) to 2.1 min (bands at 86 k-points) on 16 vCPUs (Intel Xeon), summing to 16 min.", "Gaussian-process model of a hybrid's correction to the bands, 4 runs: 4 to 8 s each on 4 vCPUs (Intel Xeon), summing to 25 s.", "HSE06+SOC single point with band energies, 4 runs (12 atoms, 3×3×3 k-mesh, light settings): from 4.2 min (bands at 12 k-points) to 7.0 min (bands at 9 k-points) on 16 vCPUs (Intel Xeon), summing to 20 min.", "BoltzTraP2, band interpolation and Boltzmann transport (12 atoms, 20 bands, 796 irreducible k-points): 25 s on 4 vCPUs (Intel Xeon).", "BoltzTraP2, band interpolation and search for valleys (12 atoms, 20 bands, 796 irreducible k-points): 23 s on 4 vCPUs (Intel Xeon).", "Together these used 9.8 vCPU-hours."]}}